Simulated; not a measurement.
{"formula": "PtP2O6", "space_group": "Pmna", "property": "point defect", "of": {"defect": "N on O's site", "site": ["O", "4g", 0.25, 0.3531, 0.25]}, "method": {"name": "HSE06 supercell at one k-point, with the atoms held where r²SCAN left them after a search in PBEsol, and corrected for its size", "program": "VASP 6.6.1, with our DFT code for the band gap and the permittivities, and pydefect 0.10.1 for the correction", "known_error": "Only two deep acceptors' levels were checked, which were 0.06 and 0.13 eV deeper than measured; it binds localised holes less deeply than our study in r²SCAN, by up to 2 eV in the widest gaps."}, "notes": ["Charges from +1 to −1 were calculated, in a supercell of 90 atoms whose images lie 9.7 Å apart. There, at one mean-value k-point, away from Γ, VASP relaxed nine defect structures with PBEsol, and then, with r²SCAN, the best at each charge that the defect held. A relaxation stops, often at its first step in the second functional, once it is predicted to gain under 4 meV more in the first or 8 meV in the second, and that gain is counted. One that runs out of steps may have up to 50 meV left. The size correction (after Kumagai and Oba) uses a static permittivity of 4.2 to 5.4 by axis. Of two sites it is on the one that is lowest at a charge of −1, by 0.86 eV in PBEsol. Its other charges were started only there, and on another site its levels may differ.", "Only the nearest neighbours are listed, so longer bonds may be left out.", "In such a compound of Pt, HSE06's gap may be too wide as well as too narrow, and the levels' depths err with it.", "The remaining notes are on the crystal's structure and ground state.", "In our tests on compounds of Rh, Ir, Pd, Pt or Au with oxygen or a halogen, the gap in r²SCAN was typically 30 to 50% narrower than HSE06's, which may itself be too wide.", "With spin–orbit coupling a gap in r²SCAN is usually too narrow, so it needn't be nearer the real one than the gap without."], "values": {"host_band_gap_eV": 4.39, "stable_charges": [0, -1], "further_charges_may_be_stable": true, "transition_levels": [{"charges": "0/-1", "above_valence_band_eV": 0.61, "below_conduction_band_eV": 3.78}]}, "structure": {"cell": {"a": 12.47, "b": 4.584, "c": 4.286}, "sites": [["Pt", "2a", 0, 0, 0], ["P", "4f", 0.1723, 0.5, 0], ["O", "4g", 0.25, 0.3531, 0.25], ["O", "8i", 0.114, 0.264, 0.8277]], "relaxed_in": "r²SCAN", "starting_structure": "a guess, made by putting other elements into another crystal's structure, and relaxing or resizing it with learned potentials"}, "ground_state": {"method": "r²SCAN", "program": "our DFT code", "energy_above_hull_meV_per_atom": 0, "magnetic_order": "none"}, "notes_on_the_results": {"notes": ["VASP then ran HSE06 on two of the defect's structures and on the perfect cell, with the atoms held. Those are the states that were stable in r²SCAN or might become so, and the hybrid hasn't tested any other charge. The valence-band top is the perfect cell's highest level, moved by r²SCAN's step from its k-point to the true top, and the gap of 4.4 eV is HSE06's by our DFT code. These values leave out spin–orbit coupling, which narrows the ground state's gap by 0.22 eV.", "As the Fermi level rises through the gap, the defect's charge goes from 0 to −1. (0/−1) lies 0.61 eV above the valence-band top and 3.78 eV below the conduction-band bottom. No positive state was found to be stable in the gap (but no starting structure put a second hole into the first one's distortion).", "Counting from the valence-band top, the study from r²SCAN's energies, in the same gap, has (0/−1) at 1.35 eV. That study's energy at a charge of 0 isn't plain r²SCAN's, whose self-interaction tends to spread a carrier. The trapped hole's energy is taken from its orbital, as calculated in the same structure without that carrier.", "At a charge of −1, it has 2 P at 1.56 Å, where O had 2 P at 1.59 Å. At a charge of 0, with one unpaired electron and 49% of the atoms' spin on one Pt, it has 2 P at 1.55 to 1.58 Å, where O had 2 P at 1.59 Å.", "With self-interaction taken out, the study in r²SCAN traps a hole 1.35 eV from the valence-band top, at a charge of 0. Methods can differ by half an eV or more on such a carrier, even on one structure."]}, "run_times": {"this_property": ["Our DFT code, r²SCAN single point (18 atoms, 40 k-points): 14 s on 4 vCPUs (Intel Xeon).", "Our DFT code, HSE06 single point with band energies (18 atoms, 36 k-points, bands at 6 k-points): 83 s on 16 vCPUs (AMD EPYC).", "Our DFT code, r²SCAN single point with band energies (18 atoms, 96 k-points, bands at 4 k-points): 17 s on 4 vCPUs (Intel Xeon).", "Our DFT code, r²SCAN DFPT Γ-point phonons, permittivity and Born charges with their ground state (18 atoms, 40 k-points, further k-points of its own for the field's response): 38 s on 16 vCPUs (AMD EPYC).", "pydefect, finite-size charge corrections, 16 runs: 2 to 5 s each on 4 vCPUs (AMD EPYC), summing to 51 s.", "Its runs, timed or not, include those on the perfect crystal, and the semilocal search for the defect's structures."]}}